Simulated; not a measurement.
{"formula": "W2RuIr", "space_group": "Pmma", "property": "Mössbauer parameters", "of": {"nucleus": "193Ir"}, "method": {"name": "r²SCAN", "program": "dft", "known_error": "These runs use's own PAW data, which differ from the ground state's."}, "notes": ["Spin–orbit coupling is left out, which can move the gradients at and beside W and Ir. In our tests it moved some heavy elements' by next to nothing, and Bi's in Bi₂Se₃ by over half."], "values": {"sites": {"Ir": {"isomer_shift_mm_per_s": 0.98, "quadrupole_splitting_mm_per_s": -0.26, "Vzz_1e21_V_per_m2": -1.67, "asymmetry": 0.31, "Vzz_axis": "along b"}}}, "structure": {"cell": {"a": 3.922, "b": 3.852, "c": 7.843}, "sites": [["W", "2e", 0.25, 0, 0.1239], ["W", "2e", 0.25, 0, 0.6265], ["Ru", "2f", 0.25, 0.5, 0.8733], ["Ir", "2f", 0.25, 0.5, 0.3759]], "relaxed_in": "r²SCAN", "starting_structure": "a calculated one from the Alexandria database"}, "ground_state": {"method": "r²SCAN", "program": "dft", "energy_above_hull_meV_per_atom": 90, "magnetic_order": "none"}, "notes_on_the_results": {"notes": ["The parameters are for atoms at rest. Velocities are for the γ ray of 73 keV. The splitting has the sign of eQVzz, for the ground level's tabulated quadrupole moment Q of +751 mb (Stone, IAEA, INDC(NDS)-0833, 2021).", "At Ir, a coarser mesh of k-points changes the quadrupole splitting by 0.01 mm/s.", "By Löwdin's projections in the DFT code, Ir's d orbitals hold 7.87 electrons, and dxy + dx²−y² − (dxz + dyz)/2 − dz² is +0.03, with z along the axis of Vzz. These counts move charge from anions to cations, so they compare only between sites with like neighbours, and to about 0.03 electron. A positive imbalance makes Vzz more positive, but uneven p orbitals, which aren't counted, often outweigh it.", "The isomer shift is against Ir metal, from the density at the nucleus by a straight line that is fitted to the measured shifts of 7 sites. So few sites make the known error itself unsure, and five of them are complex ions, which we calculated in salts of our own choice."]}, "run_times": {"this_property": ["r²SCAN single point with electric field gradients (8 atoms, 3,328 k-points): 70 s on 4 vCPUs (Intel Xeon).", "r²SCAN single point with electric field gradients on a coarser k-mesh as a check (8 atoms, 1,568 k-points): 32 s on 4 vCPUs (Intel Xeon).", "r²SCAN single point (8 atoms, 800 k-points): 40 s on 4 vCPUs (Intel Xeon).", "Together these used 9.5 vCPU-minutes."]}}